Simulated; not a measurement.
{"formula": "AcCdPO", "space_group": "P4/nmm", "property": "relaxed structure and formation energy", "method": {"name": "r²SCAN", "program": "dft", "known_error": "On compounds other than oxides and halides in our tests, it missed measured formation enthalpies by 0.06 eV per atom and volumes by 1.6% on average."}, "notes": ["A learned potential took the relaxation's first steps, and DFT finished it. No distortion of lower symmetry was looked for, except any that an order of spins or orbitals brings, so the crystal may be unstable against one.", "The values with spin–orbit coupling rest on a further run, with no atom moved. All the others leave it out.", "The hull is built from a list of measured and predicted phases of these elements, in the same method. Most of those were relaxed by a learned potential and then loosely by DFT, which in a few left the potential's cell as it was.", "The formation energy is relative to fcc Ac, hcp Cd, black P (measured enthalpies usually start from red P or else from white P, which lies higher) and O₂ molecules.", "Our list of phases has no other structure of this formula, so none was compared.", "Actinium has no stable isotope, so this crystal is radioactive.", "The gap in r²SCAN is typically 20 to 30% too narrow, by our tests."], "structure": {"origin_choice": 2, "cell": {"a": 4.264, "c": 9.367}, "sites": [["Ac", "2c", 0.25, 0.25, 0.3653], ["Cd", "2a", 0.75, 0.25, 0], ["P", "2c", 0.25, 0.25, 0.8241], ["O", "2b", 0.75, 0.25, 0.5]], "relaxed_in": "r²SCAN", "before_relaxation": {"source": "a calculated one from the Alexandria database", "space_group": "P4/nmm", "origin_choice": 2, "cell": {"a": 4.283, "c": 9.37}, "sites": [["Ac", "2c", 0.25, 0.25, 0.3654], ["Cd", "2a", 0.75, 0.25, 0], ["P", "2c", 0.25, 0.25, 0.8214], ["O", "2b", 0.75, 0.25, 0.5]]}}, "values": {"formation_energy_eV_per_atom": -1.99, "energy_above_hull_meV_per_atom": 0, "cohesive_energy_eV_per_atom": 4.7, "band_gap_eV": 1.62, "gap_is_direct": true, "least_direct_gap_eV": 1.62, "density_g_per_cm3": 7.54, "volume_Å3_per_atom": 21.29, "magnetic_order": "none", "formation_energy_with_spin_orbit_eV_per_atom": -1.987, "band_gap_with_spin_orbit_eV": 1.57, "least_direct_gap_with_spin_orbit_eV": 1.57, "dimensions_of_bonding": 3, "is_polar": false, "nearest_neighbours_Å": {"Ac–O": 2.48, "Cd–P": 2.69}, "neighbours": {"Ac": "4 O at 2.48 Å and 4 P at 3.50 Å", "Cd": "4 P at 2.69 Å and 4 Cd at 3.01 Å [CdP₄ tetrahedron, angles 105 to 112°]", "P": "4 Cd at 2.69 Å and 4 Ac at 3.50 Å", "O": "4 Ac at 2.48 Å"}, "shortest_distances_of_other_pairs_Å": {"Ac–Ac": 3.93}, "lowest_mixture_of_other_formulas": [{"formula": "AcP", "space_group": "Fm-3m", "share_of_atoms": 0.375, "formation_energy_eV_per_atom": -1.75, "structure_is_by_analogy": true}, {"formula": "AcPO4", "space_group": "P2_1/c", "share_of_atoms": 0.375, "formation_energy_eV_per_atom": -3.333, "structure_is_by_analogy": true}, {"formula": "Cd", "share_of_atoms": 0.25}], "energy_above_that_mixture_meV_per_atom": -84}, "notes_on_the_results": {"notes": ["Through its 4 P and 4 O, Ac shares faces with 4 Ac, edges with 4 Ac and 4 Cd, and corners with 4 Ac and 8 Cd. Through its 4 P, Cd shares edges with 4 Ac and 4 Cd, and corners with 8 Ac and 4 Cd (Cd–P–Cd 105°).", "The relaxed crystal is itself among the listed phases, one from OQMD.", "No moments survive from a start with parallel spins.", "The band gap is direct, at Γ."]}, "run_times": {"relaxation_and_ground_state": ["The learned potential PET-MAD, first guess at the structure, which DFT may not use (8 atoms): 11 s on 4 vCPUs (Intel Xeon).", "r²SCAN single point, 3 runs (8 atoms): from 7 s (75 k-points) to 34 s (64 k-points, spin-polarised) on 4 vCPUs (Intel Xeon), summing to 58 s.", "r²SCAN relaxation (8 atoms, 64 k-points, 7 steps): 84 s on 4 vCPUs (Intel Xeon).", "r²SCAN single point with band energies, 2 runs (8 atoms, 64 k-points): 10 s (bands at 3 k-points) and 37 s (bands at 58 k-points) on 4 vCPUs (Intel Xeon).", "r²SCAN+SOC single point with band energies (8 atoms, 75 k-points, bands at 9 k-points): 57 s on 4 vCPUs (Intel Xeon).", "Together these used 17 vCPU-minutes."]}}